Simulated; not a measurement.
{"title": "an adsorbed MoO₂ taking F from the terrace, and leaving as MoO₂F, on Mo(110) with 9 F on the cell's terrace", "sort": "a metal adatom's uptake of a ligand, and its desorption", "process": "chemical etching, by neutral molecules or atoms in a vacuum, with no ions, light or solvent", "equation": "*MoO₂ + *F → MoO₂F(g)", "notation": "A star marks an atom or group that is bound to the metal, and (g) one molecule in the gas. The adatom is written with every ligand that touches it, whether or not that also touches the terrace.", "surface": "Mo(110), with one Mo adatom as *MoO₂, and 9 further F on the terrace in each cell (8.0 per nm²). A learned potential relaxed 240 arrangements, and DFT 3 of the lowest that have just those ligands on the adatom, a further F near it and a whole terrace. The lowest that kept those ligands and the terrace in DFT is used, and another form may be lower.", "series": [{"series": "A metal's adatom takes a ligand from the terrace and desorbs (the element that it takes: F; the atoms of that element that it already has: 0; its other ligands, which are O atoms: 2; the atoms of that element on the cell's terrace: 9)", "what_changes": "the metal and its face", "here": "Mo on Mo(110)"}, {"series": "A metal's adatom takes a ligand from the terrace and desorbs (the metal and its face: Mo on Mo(110); the element that it takes: F; its other ligands, which are O atoms: 2; the atoms of that element on the cell's terrace: 9)", "what_changes": "the atoms of that element that it already has", "here": 0}, {"series": "A metal's adatom takes a ligand from the terrace and desorbs (the metal and its face: Mo on Mo(110); the element that it takes: F; the atoms of that element that it already has: 0; its other ligands, which are O atoms: 2)", "what_changes": "the atoms of that element on the cell's terrace", "here": 9}], "method": {"slab": "The slab was cut from the bulk crystal, with 4 atomic layers. The lowest 2 are held at the bulk's places. For this record DFT relaxed all but the 32 held atoms of the slab's 76 (Mo₆₅O₂F₉), in a periodic cell of 10.89 by 10.89 Å at 109° (1.12 nm²) that is 22.5 Å high.", "dft": "Plane-wave PAW DFT, with a cutoff of 570 eV (around which the plane waves fade out), a 3×3 mesh of k-points centred on Γ, Gaussian smearing of 0.2 eV and a dipole correction. Each gas is one molecule in a box, at the same cutoff. Structures were converged on r²SCAN+rVV10's own forces, to 0.03 eV/Å unless a doubt says otherwise, by our optimiser, in which a learned potential only chooses the next point. Each energy is then a single point with a search for lower electronic states, magnetic ones included. The values in rev-vdW-DF2 and RPBE are such single points on r²SCAN+rVV10's structures, and not those methods' own minima or saddles. RPBE has no dispersion term, so can put a state that dispersion binds, as it does a large adsorbed molecule, far too high.", "search": "Paths were searched with the potential PET-MAD (PET-MAD-S 1.6, learned from r²SCAN without spin), with D3(BJ) added. From 4 choices of reacting atoms it relaxed 288 poses with the bonds half made, tried to climb from 18 of them to saddles, and drove the bonds from 30 other starts, and found 42 paths, repeats included. The choices were of these sorts: with F pulled along the terrace; with F pulled off the terrace. 3 of the lowest paths were then tried in DFT. A path, or another reaction altogether, may exist. Beside those counts, a second search from 29 new starts, with another learned potential, offered DFT one further path.", "warnings": "The optimiser's points go through the program's interface for dynamics, which can warn of a trajectory's energy whenever the search jumps to an unrelated structure. A real change of electronic state at a given structure shows against its single point, and is then listed as a doubt."}, "known_errors": ["This sort of step hasn't been checked against measurements. In a related check of 14 measured bonds of H, O, Cl and I atoms to metals, r²SCAN+rVV10 overbound by a mean 12% (28% in the four with a halogen), where RPBE erred by 5%.", "In 25 such steps whose site and path were searched again, from other seeds and harder, the barrier moved by a mean 0.09 eV (16%). It fell by 0.1 to 0.2 eV in four, and rose by 0.1 to 0.5 eV in six. ", "Energies are electronic ones, extrapolated to no smearing, with no zero-point, thermal or entropy terms and no spin–orbit coupling. They hold for this slab and coverage, and the slab's size wasn't varied for this case.", "The adatom stands for one that a step edge, an ion or earlier etching has supplied, and the cost of making it isn't included. Real metals often etch through a thicker reacted layer, or as dimers and trimers, which weren't calculated."], "doubts": ["The leaving molecule has an open shell, for which semilocal DFT without spin–orbit coupling is less sure. That bears only on the energies to the gas.", "Some of these results are doubtful; see the notes after them."], "reacting_bonds": {"mechanism_searched": "The adatom binds one more F, which may also stay bound to the terrace. The path ends at the adsorbed MoO₂F, if that has a minimum, and the desorption is then given only as an energy.", "bonds_to_form": ["Mo65–F68"], "bonds_free_to_break_or_stay": ["Mo50–F68", "Mo54–F68", "Mo55–F68"]}, "outcome": "No path for this step was found, so the barrier is unknown. The search ended thus: “The search hadn't ended after 540 DFT calculations.” The product is the lowest that a separate search with the potential found, relaxed by DFT.", "values": [{"quantity": "barrier", "definition": "No path was found.", "eV": null}, {"quantity": "reaction energy", "definition": "The energy of the products apart less that of the surface before the step. It's negative where the step releases energy. The surface after is the lowest of 3 relaxed forms.", "eV": null, "withheld_because": ["The surface before the step isn't as it's described, since the adatom gained or lost a ligand as it was relaxed again."]}], "notes": ["In the surface after the step the other adsorbed F atoms are in the lowest arrangement that was relaxed for this record, so the energies to the gas include their rearranging."], "states": {"about": "All of these are r²SCAN+rVV10's, unless a key names another method. An atom's number is its place in the cell, and a bonded neighbour is any atom within about 1.3 times the sum of the covalent radii, which at a saddle can be a mere contact. Atoms' moments are Hirshfeld's. Where a molecule has no bound empty level, its LUMO is a state of its box. A d band's centre is taken from 10 eV below the Fermi level to 5 eV above. The dipole is the whole cell's, and is positive where its positive end is on top.", "in_order": [{"state": "the surface before the step", "is": "a minimum", "lengths_Å": {"Mo65–F68": 3.7, "Mo50–F68": 2.3, "Mo54–F68": 2.12, "Mo55–F68": 2.25}, "bonded_neighbours_Å": {"Mo50": "O66 2.10, F68 2.30, 11 Mo at 2.61 to 3.23", "Mo54": "F68 2.12, F76 2.23, 10 Mo at 2.55 to 3.32", "Mo55": "F68 2.25, F75 2.27, 10 Mo at 2.54 to 3.25", "Mo65": "O66 1.97, Mo61 2.33, Mo49 2.52, Mo50 2.61, Mo62 3.16", "F68": "Mo54 2.12, Mo55 2.25, Mo50 2.30"}, "bader_charges_e": {"Mo50": 0.49, "Mo54": 0.41, "Mo55": 0.37, "Mo65": 0.58, "F68": -0.73}, "work_function_eV": 4.75, "d_band_centres_from_the_fermi_level_eV": {"Mo50": -0.48, "Mo54": -0.52, "Mo55": -0.47, "Mo65": -0.11}, "dipole_e_Å": 0.01}, {"state": "the surface after the step", "is": "a minimum", "bonded_neighbours_Å": {"Mo50": "F75 2.10, 10 Mo at 2.53 to 3.15", "Mo54": "F71 2.33, F76 2.33, 10 Mo at 2.53 to 3.26", "Mo55": "F69 2.10, 10 Mo at 2.53 to 3.14"}, "bader_charges_e": {"Mo50": 0.23, "Mo54": 0.35, "Mo55": 0.23}, "work_function_eV": 4.88, "dipole_e_Å": -0.05}, {"state": "the leaving gas", "is": "a molecule of MoO₂F", "lengths_Å": {"Mo65–F68": 1.86}, "bonded_neighbours_Å": {"Mo65": "O66 1.68, O67 1.68, F68 1.86", "F68": "Mo65 1.86"}, "bader_charges_e": {"Mo65": 2.25, "F68": -0.64}, "moments_muB": {"molecule": 1.0, "Mo65": 0.95}, "homo_lumo_gap_eV": {"r²SCAN+rVV10": 2.2}}]}, "structures": {"about": "Positions in Å of the reacting groups and the atoms that hold them, with the vacuum along +z. The minima and saddles are r²SCAN+rVV10's. The slab is periodic in its plane, so two bonded atoms may be printed a cell apart.", "the surface before the step": "Mo49 3.58 5.15 12.64; Mo50 2.69 7.64 12.70; Mo52 4.54 2.65 12.71; Mo54 5.38 7.64 12.63; Mo55 4.36 10.40 12.63; Mo61 0.77 5.14 12.48; Mo62 -0.01 7.77 12.81; Mo64 1.73 2.71 12.71; Mo65 1.90 5.82 14.41; O66 1.37 7.72 14.32; O67 3.13 3.59 13.94; F68 4.23 8.68 14.06", "the surface after the step": "Mo49 3.48 5.24 12.67; Mo50 2.77 7.67 12.58; Mo52 4.58 2.54 12.58; Mo54 5.29 7.81 12.67; Mo55 4.58 10.24 12.58; Mo61 0.95 5.10 12.58; Mo62 -0.15 7.81 12.67; Mo64 1.67 2.67 12.67"}, "notes_on_the_results": {"doubts": ["As the surface before the step was relaxed, Mo53–F72 formed, so it may differ from its description."]}, "run_times": ["search for an adatom's site with the learned potential PET-MAD and D3(BJ), 2 runs (76 atoms): 663 to 838 s each on 16 vCPUs (AMD EPYC).", "r²SCAN+rVV10 relaxation, with the learned potential PET-MAD choosing the steps, 11 runs (72 to 76 atoms): 143 to 756 s each on 16 vCPUs (AMD EPYC, AMD EPYC 9755, Intel Xeon 6975P-C, Intel Xeon Platinum 8488C).", "r²SCAN+rVV10 single point, with a search for lower electronic states, 11 runs (72 to 76 atoms): 541 to 2,492 s each on 16 vCPUs (AMD EPYC, Intel Xeon, Intel Xeon 6975P-C, Intel Xeon Platinum 8488C).", "r²SCAN+rVV10 relaxations of a molecule in the DFT code, from several shapes and spins (4 atoms): 752 s on 8 vCPUs (Intel Xeon).", "starts for a second search with the learned potential PET-MAD and D3(BJ), 3 runs (76 atoms): 211 to 428 s each on 8 vCPUs (AMD EPYC, Intel Xeon).", "searches for saddles and their ends with a learned potential, and not DFT, 3 runs (76 atoms): 48 to 55 s each on one shared H100.", "single points on a second search's paths with the learned potential PET-MAD and D3(BJ), 3 runs (76 atoms): 90 to 108 s each on 4 vCPUs (AMD EPYC, Intel Xeon).", "search for the step's paths with the learned potential PET-MAD and D3(BJ), 3 runs (76 atoms): 857 to 2,968 s each on 16 vCPUs (AMD EPYC, Intel Xeon).", "r²SCAN+rVV10 search for saddles and their ends in the DFT code, with the learned potential PET-MAD choosing the steps, 2 runs (76 atoms): 25,265 to 54,040 s each on 16 vCPUs (AMD EPYC, Intel Xeon).", "search for the lowest product with the learned potential PET-MAD and D3(BJ) (76 atoms): 166 s on 16 vCPUs (Intel Xeon).", "relaxations with the learned potential PET-MAD and D3(BJ) (72 atoms): 613 s on 8 vCPUs (AMD EPYC).", "r²SCAN+rVV10 relaxation of a molecule in the DFT code, with the learned potential PET-MAD choosing the steps, 2 runs (4 atoms): 68 to 153 s each on 8 vCPUs (AMD EPYC, Intel Xeon).", "r²SCAN+rVV10 single point of a molecule in the DFT code, with a search for lower electronic states, 2 runs (4 atoms): 45 to 57 s each on 8 vCPUs (AMD EPYC, Intel Xeon).", "rev-vdW-DF2 single point of a molecule in the DFT code, with a search for lower electronic states (4 atoms): 98 s on 8 vCPUs (Intel Xeon).", "RPBE single point of a molecule in the DFT code, with a search for lower electronic states (4 atoms): 35 s on 8 vCPUs (Intel Xeon).", "rev-vdW-DF2 single point, with a search for lower electronic states, 3 runs (72 to 76 atoms): 342 to 651 s each on 16 vCPUs (AMD EPYC, AMD EPYC 9755).", "RPBE single point, with a search for lower electronic states, 3 runs (72 to 76 atoms): 350 to 1,361 s each on 16 vCPUs (AMD EPYC, Intel Xeon, Intel Xeon Platinum 8488C).", "r²SCAN+rVV10 force constants by finite differences in the DFT code, 2 runs (72 to 76 atoms): 814 to 1,723 s each on 16 vCPUs (AMD EPYC).", "r²SCAN+rVV10 force constants by finite differences in the DFT code (4 atoms): 458 s on 8 vCPUs (Intel Xeon)."]}